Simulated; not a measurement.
{"formula": "Ca2Ta2O7", "space_group": "Cmcm", "property": "electronic permittivity and Born charges", "method": {"name": "HSE06 perturbation theory, with the ions held, on the structure from r²SCAN", "program": "dft", "known_error": "In our tests of HSE06 on 19 crystals without moments, the electronic permittivity was typically 2% from the measured one, and at worst 35% too low."}, "notes": ["The indices and the reflectance, at normal incidence, hold well below the gap and above the vibrations, and the polarisability is by Clausius and Mossotti's relation. A single permittivity is a mean over directions, and the single index and the reflectance follow from the mean electronic permittivity. The principal indices are listed lowest first, and the birefringence is their spread.", "Tensors have x along a and y in the plane of a and b, and a Born tensor is that of the atom at its site's listed position, with a row for each direction of the field. An element's sites are numbered in the structure's order.", "The values leave out spin–orbit coupling.", "The remaining notes are on the crystal's structure and ground state.", "In a wide-gap oxide of Ti, V, Nb, Ta, Mo or W, the gap in r²SCAN is typically 0 to 15% below the measured edge of absorption, by our tests."], "caution": "Some of these results are doubtful; see the notes after them.", "values": {"electronic_permittivity": 3.9, "refractive_index": 1.98, "principal_refractive_indices": [1.943, 1.988, 1.997], "birefringence": 0.054, "reflectance_below_the_gap": 0.108, "electronic_polarisability_Å3_per_formula_unit": 17.3, "electronic_permittivity_tensor": [[3.99, 0, 0], [0, 3.77, 0], [0, 0, 3.95]], "born_charges_e": [{"site": "Ca1", "mean": 2.58, "tensor": [[2.42, 0, 0], [0, 2.71, 0], [0, 0, 2.59]]}, {"site": "Ca2", "mean": 2.42, "tensor": [[2.54, 0, 0], [0, 2.17, 0], [0, 0, 2.54]]}, {"site": "Ta1", "mean": 6.7, "tensor": [[7.26, 0, 0], [0, 6.87, 0], [0, 0, 5.96]]}, {"site": "Ta2", "mean": 7.13, "tensor": [[7.46, 0, 0], [0, 5.96, 0], [0, 0, 7.97]]}, {"site": "O1", "mean": -2.84, "tensor": [[-1.85, 0, 0], [0, -3.1, 1.46], [0, 1.78, -3.55]]}, {"site": "O2", "mean": -2.91, "tensor": [[-5.69, 0, 0], [0, -1.32, 0], [0, 0, -1.73]]}, {"site": "O3", "mean": -2.84, "tensor": [[-5.59, 0, 0], [0, -1.72, 0], [0, 0, -1.22]]}, {"site": "O4", "mean": -2.77, "tensor": [[-1.65, 0, 0], [0, -3.05, -1.71], [0, -1.83, -3.61]]}, {"site": "O5", "mean": -2.35, "tensor": [[-1.63, 0, 0], [0, -2.74, 1.02], [0, 1.06, -2.67]]}]}, "structure": {"cell": {"a": 3.892, "b": 27.05, "c": 5.585}, "sites": [["Ca", "4c", 0, 0.2808, 0.25], ["Ca", "4c", 0, 0.5566, 0.25], ["Ta", "4c", 0, 0.1603, 0.25], ["Ta", "4c", 0, 0.9457, 0.25], ["O", "4a", 0, 0, 0], ["O", "4c", 0, 0.454, 0.25], ["O", "4c", 0, 0.6485, 0.25], ["O", "8f", 0, 0.099, 0.0142], ["O", "8f", 0, 0.2079, 0.0048]], "relaxed_in": "r²SCAN", "starting_structure": "a guess, made by putting other elements into another crystal's structure, and relaxing or resizing it with learned potentials"}, "ground_state": {"method": "r²SCAN", "program": "dft", "energy_above_hull_meV_per_atom": 36, "magnetic_order": "none"}, "notes_on_the_results": {"notes": ["Those differ slightly, which adds to the error of any difference between the runs, and can by itself fail a check.", "The field's k-mesh was a little too coarse. So HSE06's response is corrected by two thirds of the change that r²SCAN shows from that mesh to a converged one, since HSE06's electronic permittivity changed by about that share in our tests. Uncorrected, the mean electronic permittivity is 3.89.", "The structure's stability wasn't tested in HSE06. In r²SCAN a vibration at Γ is imaginary, at 151i cm⁻¹.", "The remaining notes are on the crystal's structure and ground state.", "The crystal lies 36 meV per atom above another structure of this formula, one built by analogy with a form of Ca₂Nb₂O₇, in space group P2_1.", "Another structure of this formula, a measured one (COD 1001177) in space group Fd-3m, lies 21 meV per atom below the crystal."]}, "run_times": {"this_property": ["HSE06 single point (22 atoms, 15 k-points): 15 s on 16 vCPUs (Intel Xeon).", "HSE06 DFPT permittivity and Born charges with their ground state (22 atoms, 15 k-points): 15 min on 16 vCPUs (Intel Xeon).", "r²SCAN DFPT permittivity and Born charges with their ground state (22 atoms, 15 k-points): 65 s on 16 vCPUs (Intel Xeon).", "r²SCAN DFPT permittivity and Born charges with their ground state (22 atoms, 40 k-points, further k-points of its own for the field's response): 35 s on 16 vCPUs (Intel Xeon).", "Together these used 4.6 vCPU-hours."]}}